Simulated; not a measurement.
{"formula": "La6S5", "space_group": "C2/m", "property": "band gap", "method": {"name": "HSE06, without phonons or spin–orbit coupling", "program": "dft", "known_error": "In our tests HSE06 closed several narrow gaps, of up to 0.3 eV, and an optical one of 0.75 eV. A zero can also be false where the real crystal has a lower symmetry."}, "notes": ["The calculation keeps the crystal's symmetry, so it could miss a gap that needs orbitals or charges to order, or atoms to pair."], "values": {"band_gap_eV": 0.0}, "structure": {"cell": {"a": 7.189, "b": 12.401, "c": 7.156, "beta": 109.48}, "sites": [["La", "4i", 0.2483, 0, 0.7561], ["La", "8j", 0.2473, 0.1691, 0.2466], ["S", "2a", 0, 0, 0], ["S", "4g", 0, 0.3329, 0], ["S", "4h", 0, 0.1659, 0.5]], "relaxed_in": "r²SCAN+rVV10", "starting_structure": "a calculated one from the Alexandria database"}, "ground_state": {"method": "r²SCAN+rVV10", "program": "dft", "energy_above_hull_meV_per_atom": 40, "band_gap_eV": 0.0, "magnetic_order": "none"}, "run_times": {"this_property": ["HSE06 single point with band energies (11 atoms, 4×4×4 k-mesh, bands at 6 k-points): 41 s on 16 vCPUs (AMD EPYC)."]}}